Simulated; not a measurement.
{"case": "Co in place of Ni at the interface of NiSi(001) on Si(001)", "method": "The results below are calculated by density functional theory, and not measured. Each follows the name of its functional. The learned potential PET-MAD relaxed 259 starting structures. From its lowest, r²SCAN in our DFT code (PAW, 500 eV, Gaussian smearing of 0.1 eV) relaxed 23 to 0.02 eV/Å on a shifted 3×2 k-mesh, and gave the listed sites' values on 5×4. The slab has a dipole correction. Its two ends are held, at the distance that PET-MAD's relaxation or else the clean cell gave, unless r²SCAN's stress across it was over 0.3 GPa and so reset that. HSE06, also in our DFT code, ran on the whole cell at r²SCAN's structures. Its value is its difference from r²SCAN on 3×2, added to r²SCAN's. Taking that on 2×2 instead moves the energies and shifts that are given by up to 0.03 eV. For 2 of HSE06's sites our DFT code warned that a state with a gap or unpaired electrons might lie lower, which wasn't pursued. Band edges are the bulk crystal's in the same functional, placed in the cell by the potential at its atoms. For the lower density, only each region's lowest site, and any undistorted rival of a distorted one, were relaxed again by r²SCAN in a wider cell, with spin where they had it and values on 2×3. The meshes leave a change of under about 0.03 eV between the densities unresolved. A site has spin only where a moment is given. Nothing has spin–orbit coupling.", "check_against_measurements": "This method failed its check against measurements: r²SCAN missed 14 segregation and partition energies at silicides and germanides by 0.46 eV (root mean square), against 0.28 eV for guessing zero, though nearly all of those rest on one study each and about half weren't at equilibrium. Its shifts at the lowest site missed 22 measured changes in the effective barrier, mostly at unknown densities of dopant, by 0.26 eV, against 0.29 eV for guessing no change, and had the right sign for only 11 of the 15 that were 0.1 eV or more. No measurement tested the segregation energy from the semiconductor's interior, which site is lowest, the barriers themselves, or any value in HSE06 or at the lower density.", "numerical_checks": "In 24 cases at contacts, r²SCAN single points in VASP came within 0.08 eV of our DFT code's for one segregation energy each and any shift, and a finer k-mesh moved those by up to 0.04 eV. A longer search found no lower site for that energy but for a form of Se in Si that only a dense sheet can take. A slab thinner by a fifth moved four dopants' energies at one contact by up to 0.07 eV from the semiconductor's interior and 0.13 eV from the metal's.", "limits": "This is one ordered interface at 0 K, with one dopant atom in each cell. It has no steps, dislocations, vacancies, clusters or second phases, which can dominate a real sample, and nothing tests whether so much of the dopant would dissolve.", "interface": "Calculated figures here are r²SCAN's, unless another method is named. NiSi (MnP type, space group Pnma, with a = 5.11, b = 3.35 and c = 5.57 Å before straining) is laid with its (001) face on Si(001), and its [2 1 0] direction along the semiconductor's [0 1 0]. The semiconductor has r²SCAN's own lattice, and the contact is strained to fit it, by +1.3% along that direction and +2.7% across it, with a shear strain of 0.5%. That leaves it under a mean tension of 3.5 GPa, which a relaxed film lacks. That stress lowers a dopant's energy inside the contact by about 0.11 eV for each 5 Å³ that it adds, and does the opposite for one that shrinks the crystal. This orientation was picked because it fits a small cell, and needn't be the one in which a real film grows. The Si ends in a plane of 5 Si (a whole one has 6), with 1 bond between those atoms. The next plane has 1 Ni, and the one over it 6 Si. At the interface, 1 Si and 1 Ni lie off the contact's own sites, and are counted with it. The bonds from the semiconductor to the contact, up to 1.2 times the sum of the covalent radii, are 8 Si–Ni of 2.30 to 2.79 Å and 7 Si–Si of 2.32 to 2.61 Å. The slab has 30 Å of the semiconductor under 17 Å of the contact. The contact's far face is held on the strained crystal's sites, and is bare. Hydrogen closes every bond of the semiconductor's far face. The learned potential PET-MAD searched over where each crystal ends and how the two lie, with single atoms of Ni and Si added or removed, and r²SCAN relaxed 10 of its lowest structures. The lowest of those was taken. Short anneals with that potential then found no lower arrangement of the same atoms, and in r²SCAN another is only 0.07 eV higher. The search may have missed a lower structure, and kept only abrupt ones, so any mixing or further reaction of the two crystals is left out. The structure wasn't compared with a measured one.", "definitions": "The segregation energy is that of the cell with Co on the lowest site found at the interface, less that with it on the lowest found in one side's interior, both in place of Ni. It is negative where the dopant prefers the interface, which reaches from about 3.4 Å under the boundary to 3.7 Å over it. The boundary is the height at which Si, below, meets NiSi. The energies in sites count from that lowest site at the interface. Every cell is neutral and has one dopant, so in an interior too the dopants form a sheet. Its carriers can pass to the other side, 1 to 2 nm away, so that reference isn't a bulk crystal's at a set Fermi level. The shift is the doped cell's barrier for electrons less the clean cell's, from the electrostatic potential at the deep atoms of each side, so that it includes any band bending in the first 1 to 2 nm. The barrier for holes changes by as much the other way. A barrier lies between the Fermi level and a band edge of bulk Si, and is negative where the Fermi level is in that band. Co was also tried in place of Si or as an interstitial, with DFT only where the potential put that near the lowest. Sites that replace different atoms are compared at the chemical potentials that the crystals Si and NiSi set.", "warnings": ["In r²SCAN the fit leaves NiSi under a mean tension of 3.5 GPa, which can move a misfitting dopant's energy there by tenths of an eV from a relaxed film's."], "dopant_density_in_1e14_per_cm2": 1.12, "segregation_energy_eV": {"from the interior of NiSi": {"r2SCAN": 0.06, "HSE06": 0.01}}, "electron_barrier_shift_eV": {"r2SCAN": -0.03, "HSE06": -0.04}, "lowest_site_at_the_interface": {"relaxed_in": "r2SCAN", "place": "the fourth atomic layer of NiSi", "sort": "in place of Ni", "height_over_the_boundary_A": 2.5, "neighbours": "6 Si at 2.21 to 2.44 Å and 3 Ni at 2.63 to 2.68 Å", "replaces_atom": 176}, "barriers_eV": {"r2SCAN": {"clean": {"for electrons": 0.67, "for holes": 0.11}, "doped": {"for electrons": 0.64, "for holes": 0.14}}, "HSE06": {"clean": {"for electrons": 0.9, "for holes": 0.25}, "doped": {"for electrons": 0.86, "for holes": 0.29}}}, "at_a_lower_density_in_r2SCAN": {"dopant_density_in_1e14_per_cm2": 0.56, "segregation_energy_eV": {"from the interior of NiSi": 0.07}, "electron_barrier_shift_eV": -0.02, "neighbours_at_the_interface": "6 Si at 2.21 to 2.43 Å and 3 Ni at 2.63 to 2.68 Å"}, "over_all_sorts_of_site_in_r2SCAN": {"lowest_sort": {"at the interface": "in place of Ni", "inside Si": "as an interstitial", "inside NiSi": "in place of Ni"}, "segregation_energy_eV": {"from the interior of Si": -2.29, "from the interior of NiSi": 0.06}, "electron_barrier_shift_eV": -0.03}, "sites": [{"relaxed_in": "r2SCAN", "place": "the interior of Si", "sort": "as an interstitial", "height_over_the_boundary_A": -13.6, "neighbours": "10 Si at 2.40 to 2.74 Å", "moment_muB": {"r2SCAN": 1.3}, "counts_as_the_interface": false, "energy_eV": {"r2SCAN": 2.29}, "raises_the_upper_ends_levels_against_the_lowers_by_eV": {"r2SCAN": 0.6}}, {"relaxed_in": "r2SCAN", "place": "the interior of Si", "sort": "as an interstitial", "height_over_the_boundary_A": -12.9, "neighbours": "6 Si at 2.32 to 2.33 Å", "moment_muB": {"r2SCAN": 1.2}, "counts_as_the_interface": false, "energy_eV": {"r2SCAN": 2.43}, "raises_the_upper_ends_levels_against_the_lowers_by_eV": {"r2SCAN": 0.28}}, {"relaxed_in": "r2SCAN", "place": "the third atomic layer of NiSi", "sort": "in place of Ni", "height_over_the_boundary_A": 1.9, "neighbours": "6 Si at 2.23 to 2.41 Å and 3 Ni at 2.55 to 2.83 Å", "replaces_atom": 167, "counts_as_the_interface": true, "energy_eV": {"r2SCAN": 0.1}, "electron_barrier_shift_eV": {"r2SCAN": 0.01}}, {"relaxed_in": "r2SCAN", "place": "the third atomic layer of NiSi", "sort": "in place of Ni", "height_over_the_boundary_A": 1.9, "neighbours": "7 Si at 2.26 to 2.78 Å and 3 Ni at 2.71 to 2.82 Å", "replaces_atom": 183, "counts_as_the_interface": true, "energy_eV": {"r2SCAN": 0.04}, "electron_barrier_shift_eV": {"r2SCAN": 0.02}}, {"relaxed_in": "r2SCAN", "place": "the third atomic layer of NiSi", "sort": "in place of Ni", "height_over_the_boundary_A": 2.0, "neighbours": "7 Si at 2.20 to 2.67 Å and 3 Ni at 2.63 to 2.80 Å", "replaces_atom": 159, "counts_as_the_interface": true, "energy_eV": {"r2SCAN": 0.04, "HSE06": 0.1}, "electron_barrier_shift_eV": {"r2SCAN": -0.01, "HSE06": -0.01}}, {"relaxed_in": "r2SCAN", "place": "the fourth atomic layer of NiSi", "sort": "in place of Ni", "height_over_the_boundary_A": 2.5, "neighbours": "6 Si at 2.21 to 2.44 Å and 3 Ni at 2.63 to 2.68 Å", "replaces_atom": 176, "counts_as_the_interface": true, "energy_eV": {"r2SCAN": 0.0, "HSE06": 0.0}, "electron_barrier_shift_eV": {"r2SCAN": -0.03, "HSE06": -0.04}}, {"relaxed_in": "r2SCAN", "place": "the interior of NiSi", "sort": "in place of Ni", "height_over_the_boundary_A": 7.4, "neighbours": "6 Si at 2.24 to 2.41 Å and 4 Ni at 2.67 to 2.70 Å", "replaces_atom": 208, "counts_as_the_interface": false, "energy_eV": {"r2SCAN": -0.06, "HSE06": -0.01}}, {"relaxed_in": "r2SCAN", "place": "the interior of NiSi", "sort": "in place of Ni", "height_over_the_boundary_A": 8.0, "neighbours": "6 Si at 2.26 to 2.40 Å and 4 Ni at 2.64 to 2.73 Å", "replaces_atom": 225, "counts_as_the_interface": false, "energy_eV": {"r2SCAN": -0.04}}], "change_in_an_electrons_potential_energy": {"about": "In r²SCAN, with the dopant on that lowest site: the median over the other atoms in slices of 4 Å, against the deep atoms of Si.", "height_over_the_boundary_A": [-29, -26, -22, -18, -14, -10, -5, -2, 2, 6, 10, 14, 16], "eV": [0.0, 0.0, 0.0, 0.0, 0.0, 0.0, 0.0, 0.01, 0.01, 0.02, 0.03, 0.03, 0.03]}, "structures": {"about": "Cartesian positions in Å, both relaxed in r²SCAN. The doped one has the lowest site at the interface, and began from PET-MAD's relaxed structure. Atoms count from 1.", "cell": [[3.8496, 7.6993, 0.0], [-7.6993, 7.6993, 0.0], [0.0, 0.0, 60.9708]], "boundary_z": 37.75, "held_atoms": [1, 2, 9, 10, 17, 18, 25, 26, 33, 34, 41, 42, 49, 50, 51, 52, 53, 54, 55, 56, 57, 58, 59, 60, 204, 205, 206, 207, 220, 221, 222, 223, 236, 237, 238, 239, 252, 253, 254, 255, 268, 269, 270, 271], "clean": ["Si 3.535 7.681 7.873", "Si 0.033 1.907 9.158", "Si -5.745 5.756 10.518", "Si -5.783 7.681 11.877", "Si -0.008 11.530 13.237", "Si -3.854 5.755 14.597", "Si 1.920 9.605 15.958", "Si -1.929 3.830 17.319", "Si -0.315 3.832 7.873", "Si 0.033 5.756 9.159", "Si -5.746 9.605 10.518", "Si 1.917 3.831 11.877", "Si -3.858 7.680 13.237", "Si -3.854 9.605 14.598", "Si -1.929 5.755 15.958", "Si -1.929 7.679 17.318", "Si -0.315 7.681 7.873", "Si 0.033 9.606 9.159", "Si 1.954 5.756 10.518", "Si 1.917 7.681 11.877", "Si -3.858 11.530 13.237", "Si -3.854 13.454 14.597", "Si -1.929 9.605 15.958", "Si -1.929 11.529 17.319", "Si -0.315 11.531 7.873", "Si -3.817 5.756 9.159", "Si -1.896 1.906 10.518", "Si -1.933 3.831 11.877", "Si 3.842 7.680 13.237", "Si -0.005 1.906 14.597", "Si -1.930 13.454 15.958", "Si -5.779 7.679 17.318", "Si -4.165 7.681 7.873", "Si -3.817 9.606 9.159", "Si -1.896 5.756 10.518", "Si -1.933 7.681 11.877", "Si -0.008 3.831 13.237", "Si -0.005 5.755 14.597", "Si -5.779 9.605 15.958", "Si -5.779 11.529 17.319", "Si -4.164 11.531 7.873", "Si -3.816 13.456 9.159", "Si -1.896 9.605 10.518", "Si -1.933 11.530 11.877", "Si -0.008 7.680 13.237", "Si -0.005 9.605 14.598", "Si 1.920 5.755 15.958", "Si 1.920 7.679 17.318", "H 2.062 7.680 7.670", "H -7.448 7.681 6.500", "H 0.252 3.832 6.500", "H -1.788 3.831 7.670", "H -1.788 7.683 7.670", "H 0.252 7.680 6.501", "H -1.788 11.531 7.670", "H -3.599 3.832 6.500", "H -5.638 7.681 7.670", "H -3.597 7.682 6.500", "H -5.637 11.531 7.671", "H -3.597 11.531 6.501", "Si -3.854 15.378 18.679", "Si -0.004 1.904 20.039", "Si -1.928 13.454 21.402", "Si -5.778 7.680 22.763", "Si -0.003 11.527 24.118", "Si -3.856 5.751 25.477", "Si 1.924 9.603 26.849", "Si -1.931 3.830 28.212", "Si -3.853 15.369 29.562", "Si -0.005 3.830 18.680", "Si -0.004 5.755 20.040", "Si -5.779 9.603 21.399", "Si -5.778 11.527 22.759", "Si -3.853 7.681 24.125", "Si -3.852 9.607 25.487", "Si -1.932 5.746 26.836", "Si -1.925 7.673 28.185", "Si -0.009 3.836 29.577", "Si -0.004 7.679 18.678", "Si -0.004 9.603 20.039", "Si 1.921 5.755 21.402", "Si 1.921 7.679 22.764", "Si -3.852 11.526 24.119", "Si -3.852 13.449 25.479", "Si -1.923 9.611 26.846", "Si -1.925 11.536 28.213", "Si -0.003 7.657 29.543", "Si -0.004 11.529 18.680", "Si -3.854 5.755 20.040", "Si 1.921 9.602 21.400", "Si -1.928 3.829 22.758", "Si -3.853 15.379 24.125", "Si -0.003 1.907 25.485", "Si -1.929 13.452 26.841", "Si -5.780 7.679 28.197", "Si -0.003 11.531 29.582", "Si -3.854 7.679 18.678", "Si -3.854 9.603 20.039", "Si -1.929 5.756 21.401", "Si -1.928 7.680 22.763", "Si -0.004 3.827 24.118", "Si -0.004 5.748 25.481", "Si -5.779 9.610 26.848", "Si -5.777 11.531 28.218", "Si -3.848 7.685 29.541", "Si -3.854 11.529 18.680", "Si -3.853 13.454 20.041", "Si -1.929 9.602 21.399", "Si -1.928 11.526 22.758", "Si -0.003 7.679 24.126", "Si 0.000 9.606 25.484", "Si 1.923 5.744 26.839", "Si 1.926 7.666 28.195", "Si -3.847 11.535 29.580", "Si -0.022 1.896 30.914", "Si -5.741 5.768 32.292", "Si -5.772 7.706 33.649", "Si 0.009 11.466 35.071", "Si -4.063 5.712 36.398", "Si -1.727 1.905 37.974", "Si -0.002 5.762 30.946", "Si -5.784 9.593 32.247", "Si -5.773 11.502 33.606", "Si -3.907 7.696 35.088", "Si -3.691 9.689 36.354", "Si -2.002 5.783 37.556", "Si -0.018 9.568 30.900", "Si 1.926 5.772 32.310", "Si 1.911 7.706 33.685", "Si -3.771 11.503 34.866", "Si -3.848 13.397 36.214", "Si -2.267 7.785 38.707", "Si -3.834 5.784 30.920", "Si 1.890 9.587 32.263", "Si -1.997 3.822 33.589", "Si 0.010 0.012 35.015", "Si 0.012 1.956 36.363", "Si -2.168 13.195 37.837", "Si -3.844 9.594 30.916", "Si -1.930 5.791 32.313", "Si -1.928 7.685 33.750", "Si -0.072 3.782 34.877", "Si -0.032 5.691 36.228", "Si -5.747 10.341 37.471", "Si -3.840 13.460 30.950", "Si -1.921 9.555 32.285", "Si -1.840 11.497 33.589", "Si 0.027 7.764 35.120", "Si 0.037 9.645 36.636", "Si 1.928 5.040 37.331", "Ni -5.861 9.662 39.691", "Ni 0.779 4.334 40.373", "Si -3.802 9.717 38.960", "Si -4.628 11.447 40.749", "Ni -2.969 8.458 42.410", "Ni -4.143 10.689 43.003", "Si -5.232 9.022 41.822", "Si 1.263 3.597 43.589", "Ni -0.466 6.515 39.768", "Ni -1.244 9.086 40.318", "Si 1.891 6.129 39.381", "Si 0.825 8.195 40.809", "Ni 2.346 5.218 42.394", "Ni 1.210 7.523 43.044", "Si 0.089 5.824 41.917", "Si -1.030 8.241 43.635", "Ni -2.566 11.567 39.612", "Ni -3.786 13.638 40.447", "Si -0.415 10.983 39.132", "Si -5.179 5.426 40.746", "Ni 0.052 9.830 42.382", "Ni -1.050 12.223 43.012", "Si -2.165 10.650 41.739", "Si -3.324 12.884 43.521", "Ni 2.879 8.185 39.696", "Ni -2.376 2.676 40.278", "Si -6.408 7.429 39.241", "Si -0.033 2.162 40.918", "Ni -6.016 6.835 42.350", "Ni 0.485 1.402 43.096", "Si 3.219 7.462 41.904", "Si -1.842 2.031 43.618", "Ni -3.042 5.229 39.689", "Ni -4.279 7.652 40.189", "Si -1.078 4.114 39.054", "Si -2.252 6.872 41.066", "Ni -0.762 3.649 42.432", "Ni -1.870 5.993 43.142", "Si -2.930 4.332 41.829", "Si -4.090 6.748 43.606", "Ni -1.899 9.864 37.856", "Ni -5.660 9.812 45.120", "Ni 0.883 4.401 45.786", "Si -3.396 9.184 44.576", "Si -4.540 11.441 46.317", "Ni -2.997 8.345 47.832", "Ni -5.662 9.812 50.557", "Ni 0.883 4.413 51.214", "Ni -4.153 10.652 48.504", "Si -3.394 9.131 50.017", "Si -5.266 9.025 47.302", "Si 1.271 3.621 49.037", "Si -4.553 11.446 51.802", "Ni -3.007 8.348 53.259", "Ni -4.162 10.658 53.937", "Si -5.272 9.029 52.725", "Si 1.272 3.640 54.471", "Ni -0.269 6.713 45.117", "Ni -1.424 9.052 45.796", "Si 1.985 6.023 44.569", "Si 0.834 8.346 46.332", "Ni 2.389 5.254 47.828", "Ni -0.272 6.728 50.559", "Ni -1.425 9.032 51.223", "Ni 1.233 7.555 48.509", "Si 1.997 6.041 50.020", "Si 0.123 5.926 47.297", "Si -1.034 8.247 49.049", "Si 0.834 8.366 51.802", "Ni 2.382 5.269 53.259", "Ni 1.227 7.579 53.937", "Si 0.117 5.949 52.725", "Si -1.038 8.259 54.471", "Ni -2.580 11.380 45.085", "Ni -3.731 13.657 45.746", "Si -0.329 10.685 44.543", "Si -1.472 12.988 46.323", "Ni 0.073 9.875 47.836", "Ni -2.580 11.353 50.559", "Ni -3.732 13.654 51.218", "Ni -1.078 12.191 48.509", "Si -0.315 10.665 50.019", "Si -2.190 10.575 47.287", "Si -3.342 12.871 49.044", "Si -1.473 12.986 51.803", "Ni 0.073 9.888 53.259", "Ni -1.082 12.198 53.937", "Si -2.192 10.569 52.725", "Si -3.347 12.879 54.471", "Ni 2.803 8.238 45.111", "Ni -2.222 2.855 45.793", "Si -6.454 7.588 44.573", "Si 0.059 2.181 46.320", "Ni -6.080 6.805 47.826", "Ni 2.806 8.269 50.560", "Ni -2.194 2.874 51.222", "Ni 0.459 1.401 48.505", "Si -6.474 7.587 50.016", "Si 3.204 7.461 47.295", "Si -1.810 2.081 49.048", "Si 0.065 2.207 51.802", "Ni -6.087 6.809 53.259", "Ni 0.458 1.419 53.937", "Si 3.197 7.489 52.725", "Si -1.807 2.100 54.471", "Ni -3.364 5.193 45.120", "Ni -4.494 7.520 45.782", "Si -1.099 4.472 44.618", "Si -2.240 6.822 46.326", "Ni -0.705 3.707 47.825", "Ni -3.352 5.193 50.558", "Ni -4.503 7.495 51.216", "Ni -1.845 6.022 48.505", "Si -1.086 4.501 50.016", "Si -2.967 4.398 47.293", "Si -4.109 6.712 49.042", "Si -2.245 6.828 51.801", "Ni -0.697 3.729 53.259", "Ni -1.852 6.039 53.937", "Si -2.962 4.410 52.725", "Si -4.117 6.719 54.471"], "doped": ["Si 3.535 7.681 7.872", "Si 0.033 1.907 9.158", "Si -5.746 5.757 10.518", "Si -5.784 7.682 11.878", "Si -0.010 11.532 13.238", "Si -3.858 5.757 14.599", "Si 1.916 9.608 15.961", "Si -1.935 3.834 17.322", "Si -0.315 3.832 7.872", "Si 0.033 5.756 9.158", "Si -5.746 9.606 10.518", "Si 1.915 3.832 11.877", "Si -3.860 7.682 13.239", "Si -3.858 9.607 14.600", "Si -1.933 5.758 15.960", "Si -1.935 7.683 17.321", "Si -0.315 7.681 7.872", "Si 0.033 9.606 9.158", "Si 1.954 5.757 10.517", "Si 1.915 7.682 11.877", "Si -3.860 11.532 13.238", "Si -3.858 13.456 14.599", "Si -1.933 9.608 15.961", "Si -1.935 11.533 17.322", "Si -0.315 11.531 7.872", "Si -3.817 5.756 9.158", "Si -1.896 1.907 10.518", "Si -1.935 3.832 11.877", "Si 3.839 7.682 13.239", "Si -0.008 1.908 14.599", "Si -1.934 13.457 15.960", "Si -5.784 7.683 17.321", "Si -4.165 7.681 7.872", "Si -3.817 9.606 9.158", "Si -1.897 5.757 10.518", "Si -1.935 7.682 11.878", "Si -0.010 3.832 13.238", "Si -0.008 5.757 14.599", "Si -5.783 9.608 15.961", "Si -5.784 11.533 17.323", "Si -4.164 11.531 7.873", "Si -3.816 13.456 9.158", "Si -1.897 9.606 10.518", "Si -1.935 11.531 11.877", "Si -0.010 7.682 13.238", "Si -0.008 9.607 14.600", "Si 1.916 5.758 15.960", "Si 1.915 7.683 17.321", "H 2.062 7.680 7.669", "H -7.448 7.681 6.499", "H 0.252 3.832 6.499", "H -1.788 3.831 7.669", "H -1.788 7.683 7.670", "H 0.252 7.680 6.500", "H -1.788 11.531 7.670", "H -3.599 3.832 6.499", "H -5.638 7.681 7.669", "H -3.597 7.682 6.499", "H -5.637 11.531 7.670", "H -3.597 11.531 6.500", "Si -3.860 15.382 18.683", "Si -0.011 1.908 20.044", "Si -1.936 13.459 21.407", "Si -5.787 7.686 22.770", "Si -0.012 11.533 24.125", "Si -3.865 5.758 25.485", "Si 1.913 9.612 26.859", "Si -1.943 3.839 28.225", "Si -3.864 15.379 29.574", "Si -0.010 3.834 18.684", "Si -0.010 5.760 20.045", "Si -5.786 9.608 21.405", "Si -5.786 11.533 22.765", "Si -3.862 7.687 24.131", "Si -3.862 9.613 25.494", "Si -1.942 5.753 26.844", "Si -1.937 7.680 28.194", "Si -0.017 3.845 29.587", "Si -0.010 7.683 18.682", "Si -0.011 9.607 20.044", "Si 1.914 5.760 21.407", "Si 1.913 7.685 22.770", "Si -3.861 11.533 24.125", "Si -3.862 13.456 25.486", "Si -1.934 9.618 26.853", "Si -1.937 11.543 28.220", "Si -0.015 7.665 29.552", "Si -0.010 11.533 18.684", "Si -3.861 5.760 20.045", "Si 1.913 9.608 21.405", "Si -1.937 3.835 22.765", "Si -3.862 15.386 24.132", "Si -0.014 1.915 25.493", "Si -1.939 13.460 26.849", "Si -5.792 7.688 28.206", "Si -0.019 11.541 29.593", "Si -3.860 7.683 18.682", "Si -3.861 9.607 20.044", "Si -1.936 5.761 21.406", "Si -1.936 7.685 22.770", "Si -0.013 3.834 24.125", "Si -0.013 5.755 25.488", "Si -5.789 9.618 26.856", "Si -5.788 11.540 28.226", "Si -3.859 7.693 29.550", "Si -3.860 11.533 18.684", "Si -3.860 13.459 20.046", "Si -1.936 9.607 21.404", "Si -1.936 11.532 22.764", "Si -0.012 7.685 24.133", "Si -0.010 9.613 25.492", "Si 1.914 5.753 26.847", "Si 1.916 7.675 28.205", "Si -3.859 11.544 29.588", "Si -0.027 1.907 30.927", "Si -5.762 5.784 32.315", "Si -5.795 7.721 33.685", "Si -0.006 11.476 35.091", "Si -4.055 5.714 36.445", "Si -1.827 1.859 38.013", "Si -0.016 5.771 30.957", "Si -5.789 9.598 32.264", "Si -5.779 11.509 33.618", "Si -3.916 7.697 35.111", "Si -3.719 9.698 36.364", "Si -1.947 5.743 37.563", "Si -0.030 9.577 30.908", "Si 1.915 5.780 32.320", "Si 1.908 7.719 33.687", "Si -3.780 11.519 34.883", "Si -3.840 13.417 36.232", "Si -2.289 7.741 38.706", "Si -3.858 5.795 30.933", "Si 1.880 9.600 32.269", "Si -2.014 3.832 33.602", "Si -0.019 0.051 35.060", "Si -0.040 2.009 36.424", "Si -2.174 13.235 37.878", "Si -3.855 9.603 30.925", "Si -1.950 5.796 32.317", "Si -1.955 7.691 33.746", "Si -0.083 3.788 34.880", "Si -0.016 5.708 36.200", "Si -5.765 10.364 37.494", "Si -3.853 13.468 30.960", "Si -1.934 9.568 32.293", "Si -1.852 11.508 33.603", "Si 0.008 7.766 35.087", "Si -0.001 9.617 36.610", "Si 1.928 5.060 37.328", "Ni -5.833 9.698 39.711", "Ni 0.845 4.368 40.387", "Si -3.788 9.728 38.971", "Si -4.574 11.457 40.759", "Ni -2.977 8.440 42.420", "Ni -4.131 10.691 43.011", "Si -5.233 9.031 41.835", "Si 1.273 3.600 43.581", "Ni -0.459 6.530 39.778", "Ni -1.344 9.033 40.350", "Si 1.879 6.177 39.357", "Si 0.810 8.247 40.789", "Ni 2.364 5.225 42.392", "Ni 1.216 7.533 43.035", "Si 0.098 5.841 41.919", "Si -1.025 8.237 43.625", "Ni -2.502 11.570 39.597", "Ni -3.785 13.653 40.414", "Si -0.379 10.805 39.150", "Si -5.185 5.431 40.771", "Ni 0.057 9.832 42.359", "Ni -1.040 12.222 43.015", "Si -2.168 10.656 41.750", "Si -3.317 12.886 43.533", "Ni 2.869 8.202 39.696", "Co -2.311 2.710 40.214", "Si -6.412 7.493 39.249", "Si -0.027 2.184 40.896", "Ni -6.020 6.839 42.353", "Ni 0.480 1.401 43.084", "Si 3.223 7.455 41.897", "Si -1.837 2.037 43.608", "Ni -3.093 5.214 39.689", "Ni -4.273 7.662 40.200", "Si -1.040 4.186 39.159", "Si -2.269 6.837 41.070", "Ni -0.744 3.655 42.422", "Ni -1.875 5.980 43.136", "Si -2.921 4.300 41.804", "Si -4.092 6.742 43.612", "Ni -1.913 9.810 37.849", "Ni -5.657 9.813 45.113", "Ni 0.887 4.403 45.779", "Si -3.391 9.179 44.578", "Si -4.535 11.441 46.314", "Ni -2.994 8.344 47.830", "Ni -5.660 9.813 50.557", "Ni 0.885 4.414 51.213", "Ni -4.151 10.651 48.501", "Si -3.393 9.130 50.017", "Si -5.265 9.025 47.299", "Si 1.274 3.623 49.037", "Si -4.552 11.446 51.803", "Ni -3.007 8.349 53.259", "Ni -4.162 10.658 53.937", "Si -5.272 9.029 52.725", "Si 1.272 3.640 54.471", "Ni -0.266 6.712 45.111", "Ni -1.418 9.049 45.790", "Si 1.989 6.030 44.564", "Si 0.836 8.344 46.328", "Ni 2.391 5.254 47.824", "Ni -0.272 6.727 50.558", "Ni -1.423 9.032 51.223", "Ni 1.234 7.555 48.508", "Si 1.998 6.041 50.017", "Si 0.125 5.924 47.295", "Si -1.033 8.245 49.049", "Si 0.835 8.365 51.802", "Ni 2.382 5.269 53.259", "Ni 1.227 7.579 53.937", "Si 0.117 5.949 52.725", "Si -1.038 8.259 54.471", "Ni -2.572 11.378 45.087", "Ni -3.729 13.658 45.749", "Si -0.322 10.679 44.537", "Si -1.468 12.987 46.326", "Ni 0.076 9.873 47.835", "Ni -2.580 11.353 50.558", "Ni -3.731 13.654 51.217", "Ni -1.075 12.188 48.510", "Si -0.314 10.664 50.019", "Si -2.186 10.572 47.286", "Si -3.340 12.870 49.044", "Si -1.472 12.986 51.803", "Ni 0.073 9.888 53.259", "Ni -1.082 12.198 53.937", "Si -2.192 10.569 52.725", "Si -3.347 12.879 54.471", "Ni 2.803 8.242 45.108", "Ni -2.218 2.853 45.789", "Si -6.457 7.594 44.575", "Si 0.062 2.182 46.317", "Ni -6.080 6.805 47.826", "Ni 2.807 8.269 50.559", "Ni -2.192 2.874 51.221", "Ni 0.463 1.402 48.503", "Si -6.474 7.587 50.016", "Si 3.204 7.464 47.292", "Si -1.807 2.081 49.047", "Si 0.067 2.207 51.802", "Ni -6.087 6.809 53.259", "Ni 0.458 1.419 53.937", "Si 3.197 7.489 52.725", "Si -1.807 2.100 54.471", "Ni -3.361 5.189 45.120", "Ni -4.493 7.519 45.784", "Si -1.094 4.468 44.611", "Si -2.237 6.821 46.323", "Ni -0.701 3.706 47.824", "Ni -3.351 5.192 50.557", "Ni -4.504 7.494 51.216", "Ni -1.844 6.020 48.503", "Si -1.085 4.501 50.014", "Si -2.964 4.395 47.292", "Si -4.107 6.711 49.041", "Si -2.245 6.828 51.801", "Ni -0.697 3.729 53.259", "Ni -1.852 6.039 53.937", "Si -2.962 4.410 52.725", "Si -4.117 6.719 54.471"]}, "run_times": ["r²SCAN relaxation in our DFT code (271 atoms): 442 s on 16 vCPUs (AMD EPYC).", "search of the dopant's sites with the learned potential PET-MAD (271 atoms): 1,642 s on 16 vCPUs (AMD EPYC).", "r²SCAN relaxation in our DFT code, 23 runs (271 to 272 atoms): 752 to 2,720 s each on 32 vCPUs (AMD EPYC).", "r²SCAN single point in our DFT code, 10 runs (2 to 271 atoms): 3 to 324 s each on 16 vCPUs (AMD EPYC).", "r²SCAN single point in our DFT code, 10 runs (271 to 542 atoms): 413 to 797 s each on 32 vCPUs (AMD EPYC).", "run in our DFT code that needed a larger machine, 2 runs (272 atoms): 823 to 1,145 s each on 60 vCPUs (Intel Xeon).", "r²SCAN single point in our DFT code, 2 runs (272 atoms): 1,006 to 1,213 s each on 60 vCPUs (Intel Xeon).", "HSE06 single point in our DFT code, 4 runs (271 atoms): 540 to 1,128 s each on 60 vCPUs (Intel Xeon).", "HSE06 single point in our DFT code, 4 runs (271 atoms): 458 to 536 s each on 32 vCPUs (AMD EPYC).", "r²SCAN relaxation in our DFT code, 3 runs (542 atoms): 651 to 954 s each on 60 vCPUs (AMD EPYC, Intel Xeon).", "r²SCAN band edges of a bulk crystal in our DFT code, 2 runs (2 atoms): 5 s each on 16 vCPUs (AMD EPYC).", "HSE06 band edges of a bulk crystal in our DFT code (2 atoms): 7 s on 16 vCPUs (AMD EPYC)."]}